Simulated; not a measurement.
{"formula": "NiRh2", "space_group": "Cmcm", "property": "relaxed structure and formation energy", "method": {"name": "r²SCAN", "program": "dft", "known_error": "On magnetic metals in our tests, it missed measured formation enthalpies by 0.08 eV per atom and volumes by 2% on average. Its competing phases and elements may have used any of our builds. Put on one zero, their energies agreed within 0.13 meV per atom in nine of ten, but about one magnetic run in fifty ended in another state."}, "notes": ["A learned potential took the relaxation's first steps, and DFT finished it. No distortion of lower symmetry was looked for, except any that an order of spins or orbitals brings, so the crystal may be unstable against one.", "The hull is built from a list of measured and predicted phases of these elements, in the same method. Most of those were relaxed by a learned potential and then loosely by DFT, which in a few left the potential's cell as it was.", "In our tests the cohesive energies of 22 transition metals missed by 0.4 eV per atom on average, and a compound carries its elements' errors in proportion.", "The states at the Fermi level are averaged over about 0.1 eV.", "A label such as Rh1 counts that element's sites, in the structure's order.", "The formation energy is relative to ferromagnetic fcc Ni and fcc Rh.", "Our list of phases has no other structure of this formula, so none was compared.", "r²SCAN can give a metal moments that are too large, or that the real one lacks, and can choose the wrong order."], "values": {"formation_energy_eV_per_atom": 0.038, "energy_above_hull_meV_per_atom": 39, "cohesive_energy_eV_per_atom": 5.14, "band_gap_eV": 0.0, "states_at_fermi_level_per_eV_per_atom": 1.34, "unenhanced_sommerfeld_coefficient_mJ_per_K2_per_mol_of_atoms": 3.15, "density_g_per_cm3": 11.34, "volume_Å3_per_atom": 12.91, "magnetic_order": "ferromagnetic", "kind_of_order_is_decided_in_this_method": true, "net_moment_μB_per_formula_unit": 2.22, "dimensions_of_bonding": 3, "is_polar": false, "nearest_neighbours_Å": {"Ni–Ni": 2.6, "Ni–Rh": 2.6, "Rh–Rh": 2.61}, "neighbours": {"Ni": "2 Ni at 2.60 Å and 10 Rh at 2.60 to 2.67 Å [cuboctahedron]", "Rh1": "6 Ni (2 at 2.60 and 4 at 2.63 Å) and 6 Rh (2 at 2.61, 2 at 2.64 and 2 at 2.67 Å) [cuboctahedron]", "Rh2": "8 Rh (4 at 2.63, 2 at 2.64 and 2 at 2.67 Å) and 4 Ni (2 at 2.64 and 2 at 2.67 Å) [cuboctahedron]"}, "lowest_mixture_of_other_formulas": [{"formula": "Rh", "share_of_atoms": 0.583}, {"formula": "Ni4Rh", "space_group": "I4/m", "share_of_atoms": 0.417, "formation_energy_eV_per_atom": -0.002, "structure_is_from": "Alexandria"}], "energy_above_that_mixture_meV_per_atom": 39}, "structure": {"cell": {"a": 3.712, "b": 11.225, "c": 3.718}, "sites": [["Ni", "4c", 0, 0.0807, 0.25], ["Rh", "4c", 0, 0.4186, 0.25], ["Rh", "4c", 0, 0.752, 0.25]], "relaxed_in": "r²SCAN", "before_relaxation": {"source": "a calculated one from the Alexandria database", "space_group": "Cmcm", "cell": {"a": 3.732, "b": 11.34, "c": 3.757}, "sites": [["Ni", "4c", 0, 0.0807, 0.25], ["Rh", "4c", 0, 0.4178, 0.25], ["Rh", "4c", 0, 0.7519, 0.25]]}}, "run_times": {"relaxation_and_ground_state": ["The learned potential PET-OMat, first guess at the structure, which DFT may not use (6 atoms): 9 s on 4 vCPUs (AMD EPYC).", "r²SCAN single point, 7 runs (6 atoms): from 10 s (120 k-points, spin-polarised) to 56 s (1,200 k-points, spin-polarised) on 4 vCPUs, summing to 2.9 min.", "r²SCAN single point, 29 runs (spin-polarised): from 5 s (12 atoms, 288 k-points, light settings) to 25 s (6 atoms, 1,344 k-points) on 16 vCPUs, summing to 6.1 min.", "r²SCAN relaxation, 6 runs (spin-polarised): from 13 s (12 atoms, 270 k-points, 5 steps) to 34 s (12 atoms, 600 k-points, 4 steps) on 16 vCPUs, summing to 2.0 min.", "r²SCAN single point, 4 runs (6 atoms, 576 k-points, spin-polarised, light settings): 2.0 to 2.8 min each on 4 vCPUs, summing to 9.7 min.", "r²SCAN single point with band energies (6 atoms, 1,344 k-points, bands at 447 k-points, spin-polarised): 27 s on 16 vCPUs (Intel Xeon).", "Together these used 3.1 vCPU-hours."]}}